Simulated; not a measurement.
{"formula": "C10H6Br2", "space_group": "Pnma", "property": "refractive index and optical absorption", "method": {"name": "r²SCAN+rVV10 by independent particles, moved to HSE06's gap, without excitons, local fields, phonons or spin–orbit coupling", "program": "dft", "known_error": "In our tests on three crystals of molecules or rare-gas atoms the refractive index was 6 to 9% too high, partly because their relaxed cells are denser than the measured ones."}, "notes": ["Local fields, which are strong in a molecule or a molecular ion, would lower the index most along its bonds, and can halve the birefringence.", "The onsets rest on HSE06's gap, which is too narrow in such crystals, and leave out excitons, which lower a real edge and so take back much of that error, or reverse it. In our two tests, that gap lay 0.3 and 0.4 eV above the measured edge of absorption."], "caution": "Some of these results are doubtful; see the notes after them.", "structure": {"cell": {"a": 8.208, "b": 15.071, "c": 7.132}, "sites": [["C", "4c", 0.0297, 0.25, 0.183], ["C", "4c", 0.2857, 0.25, 0.8513], ["C", "8d", 0.0722, 0.1753, 0.2882], ["C", "8d", 0.1411, 0.2005, 0.4603], ["C", "8d", 0.1947, 0.1443, 0.6008], ["C", "8d", 0.2411, 0.6661, 0.2752], ["H", "4c", 0.3344, 0.25, 0.9927], ["H", "4c", 0.475, 0.25, 0.4546], ["H", "8d", 0.1838, 0.0738, 0.5702], ["H", "8d", 0.2085, 0.6105, 0.3645], ["Br", "8d", 0.037, 0.0582, 0.2081]], "relaxed_in": "r²SCAN+rVV10", "starting_structure": "a measured one from the Crystallography Open Database"}, "values": {"refractive_index_at_long_wavelengths": 2.05, "electronic_permittivity": 4.19, "refractive_index_at_589_nm": 2.28, "refractive_index_at_589_nm_by_polarisation": {"along a": 1.84, "along b": 2.33, "along c": 2.6}, "birefringence_at_long_wavelengths": 0.547, "birefringence_at_589_nm": 0.765, "abbe_number": null, "onset_of_direct_absorption_at_1_per_μm_eV": 2.27, "onset_above_band_gap_eV": 0.21, "onset_of_direct_absorption_at_10_per_μm_eV": 3.12, "direct_absorption_at_589_nm_per_μm": 0.089, "efficiency_of_an_ideal_solar_cell_0.5_μm_thick_by_direct_absorption_percent": 14.6}, "ground_state": {"method": "r²SCAN+rVV10", "program": "dft", "energy_above_hull_meV_per_atom": 245, "magnetic_order": "none"}, "notes_on_the_results": {"notes": ["Every transition is moved up by 0.58 eV, which makes the least direct gap 2.05 eV, as in HSE06. That is also its band gap.", "The transition across r²SCAN+rVV10's least direct gap, at Γ, is forbidden or nearly so: its Kane energy 2|p|²/m is under 0.01 eV. The first transition at that point whose mean Kane energy is 1 eV or more lies 1.19 eV higher.", "Some polarisation reaches 1 per μm at 2.22 eV, and at 3.06 eV all of them do, a spread of 0.84 eV. By axis, it is first reached at 3.01 eV along a, 2.22 eV along b and 3.06 eV along c.", "Up to 9 eV, the mean ε₂, smoothed by 0.1 eV, has 5 peaks, of which the lowest in energy and the most prominent are 0.66 at 2.4 eV, 10 at 3.5 eV, 4.2 at 4.7 eV and 2.0 at 6.1 eV.", "Light of 589 nm lies above the direct gap, so the index there is the real part of a complex one, which we haven't tested and which can change fast with the wavelength. The mean index rises by 0.1053 from 656 to 486 nm, for an Abbe number of 12.2, which doesn't count, since the crystal absorbs at or near those wavelengths.", "Sunlight (AM1.5G) offers 13.4 mA/cm² above the band gap of 2.05 eV, of which a film 500 nm thick on a mirror, with no reflection at its front, absorbs 9.1. With only the radiative loss of a perfect absorber with that gap, a film's efficiency would be 14.6%.", "The remaining notes are on the crystal's structure and ground state.", "In our tests on crystals of molecules, so narrow a gap in r²SCAN+rVV10 was typically 25 to 40% narrower than HSE06's, which may itself be too narrow."]}, "run_times": {"this_property": ["HSE06 single point with band energies (72 atoms, 12 k-points, bands at 6 k-points): 83 s on 32 vCPUs (Intel Xeon).", "r²SCAN+rVV10 single point with independent-particle optics (72 atoms, 24 k-points, 12-point k-mesh for the optics, 317 bands, k·p interpolation between the k-points): 97 s on 16 vCPUs (Intel Xeon).", "r²SCAN+rVV10 single point with independent-particle optics (72 atoms, 24 k-points, 1 k-point for the optics, 89 empty bands): 67 s on 16 vCPUs (Intel Xeon).", "Together these used 88 vCPU-minutes."]}}